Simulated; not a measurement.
{"formula": "Sr2Cr3O8", "space_group": "P-1", "property": "band gap", "method": {"name": "HSE06, without phonons or spin–orbit coupling", "program": "dft", "known_error": "In our tests on 44 magnetic insulators of 3d metals, HSE06 missed the measured gap, mostly an edge of absorption, by 0.7 eV on average, and was usually too wide."}, "notes": ["Coordinates of k are in the reciprocal axes of the conventional cell.", "The remaining notes are on the crystal's structure and ground state.", "r²SCAN+U can choose the wrong magnetic order, or give one to a crystal that really has none.", "With a U, an order of the d orbitals can distort a crystal far more than it really does."], "caution": "The crystal's structure or ground state is in some doubt; see the notes after the results.", "values": {"band_gap_eV": 2.13, "gap_type": "direct", "valence_top_at": "zone-boundary point k = (0.5, 0, 0)", "conduction_bottom_at": "zone-boundary point k = (0.5, 0, 0)", "least_direct_gap_eV": 2.13, "sizes_of_the_largest_moments_within_atomic_spheres_μB": {"Cr": 1.73}}, "structure": {"cell": {"a": 5.065, "b": 5.984, "c": 6.46, "alpha": 63.52, "beta": 72.38, "gamma": 89.98}, "sites": [["Sr", "2i", 0.1762, 0.7194, 0.5519], ["Cr", "1a", 0, 0, 0], ["Cr", "2i", 0.4895, 0.2609, 0.9973], ["O", "2i", 0.1106, 0.6963, 0.1743], ["O", "2i", 0.1231, 0.121, 0.1923], ["O", "2i", 0.4017, 0.0902, 0.8114], ["O", "2i", 0.4806, 0.5845, 0.796]], "relaxed_in": "r²SCAN+U (U = 1 eV on Cr)", "starting_structure": "a guess, made by putting other elements into a known structure and scaling its cell"}, "ground_state": {"method": "r²SCAN+U", "program": "dft", "energy_above_hull_meV_per_atom": 85, "band_gap_eV": 0.6, "magnetic_order": "ferromagnetic", "kind_of_order_is_decided_in_this_method": false}, "notes_on_the_results": {"notes": ["Both edges belong to the majority spin.", "The remaining notes are on the crystal's structure and ground state.", "The crystal's relaxation began in space group C2/m with 13 atoms in the primitive cell, and didn't keep that symmetry.", "The magnetic order is undecided, since the lowest states are too close to rank with confidence.", "The gap depends on the order: in r²SCAN+U and on the same k-points, another state, with opposed spins and no net moment, has a gap that is 0.16 eV wider."]}, "run_times": {"this_property": ["HSE06 single point with band energies (13 atoms, 48 k-points, bands at 6 k-points, spin-polarised): 63 s on 16 vCPUs (AMD EPYC)."]}}